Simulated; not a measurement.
{"formula": "AgAlTe2", "space_group": "Pmn2_1", "property": "effective masses", "method": {"name": "r²SCAN+rVV10 without spin–orbit coupling or phonons, as the bare bands' conductivity masses, averaged over each edge's carriers at 300 K", "program": "The DFT code and BoltzTraP2 26.3.1"}, "notes": ["A carrier's mass is the harmonic mean over directions.", "The distance to the next band is the least at one k-point, among the states within 0.1 eV of the edge.", "Coordinates of k are in the reciprocal axes of the conventional cell.", "The remaining notes are on the crystal's structure and ground state.", "r²SCAN+rVV10 puts Cu's and Ag's filled d levels too high, so such a compound's gap is typically 0.6 to 1.1 eV too narrow, and can close."], "caution": "Some of these results are doubtful; see the notes after them.", "values": {"electron_mass_mₑ": 0.17, "electron_masses_by_direction_mₑ": {"along a": 0.11, "along c": 0.19, "along b": 0.29}, "electron_density_of_states_mass_mₑ": 0.16, "effective_density_of_conduction_states_at_300_K_per_cm3": 1.6e+18, "conduction_bottom_at": "Γ", "distance_to_the_next_conduction_band_eV": 0.05, "hole_mass_mₑ": 0.46, "hole_masses_by_direction_mₑ": {"along a": 0.2, "along c": 0.93, "along b": 2.0}, "hole_density_of_states_mass_mₑ": 0.7, "effective_density_of_valence_states_at_300_K_per_cm3": 1.5e+19, "valence_top_at": "zone-boundary point k = (0, 0.5, 0)", "distance_to_the_next_valence_band_eV": 0.8}, "structure": {"cell": {"a": 4.399, "b": 8.867, "c": 6.255}, "sites": [["Ag", "2a", 0, 0.1382, 0], ["Al", "2a", 0, 0.6304, 0.0398], ["Te", "2a", 0, 0.3835, 0.2838], ["Te", "2a", 0, 0.8753, 0.2414]], "relaxed_in": "r²SCAN+rVV10", "starting_structure": "a calculated one from the Alexandria database"}, "ground_state": {"method": "r²SCAN+rVV10", "program": "dft", "energy_above_hull_meV_per_atom": 82, "magnetic_order": "none"}, "notes_on_the_results": {"notes": ["The gap of these bands, 0.34 eV, is well under HSE06's with spin–orbit coupling, 0.68, so a light band's mass is probably too light.", "The remaining notes are on the crystal's structure and ground state.", "The crystal lies 82 meV per atom above another structure of this formula, a measured one (COD 1509169) in space group I-42d."], "on_the_method": {"known_error": "These bands' gap is far from HSE06's, which our tests don't cover, and a light band's mass can then be off by a factor of two or more."}}, "run_times": {"this_property": ["r²SCAN+rVV10 single point with band energies (8 atoms, 96 k-points, bands at 48 k-points): 21 s on 4 vCPUs (AMD EPYC).", "r²SCAN+rVV10 single point with band energies, 5 runs (8 atoms, 96 k-points): from 14 s (bands at 102 k-points) to 19 s (bands at 320 k-points) on 16 vCPUs (AMD EPYC), summing to 83 s.", "BoltzTraP2, band interpolation and Boltzmann transport (8 atoms, 3 bands, 625 irreducible k-points): 14 s on 4 vCPUs (AMD EPYC).", "Together these used 24 vCPU-minutes."]}}